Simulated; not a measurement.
{"formula": "Cd4Te2SeS", "space_group": "I-42m", "property": "Seebeck coefficient against doping and temperature", "of": {"carriers": "electrons"}, "method": {"name": "Boltzmann equation at a constant relaxation time, on r²SCAN's bands with spin–orbit coupling and without rVV10", "program": "The DFT code and BoltzTraP2 26.3.1", "known_error": "In our tests on 18 doped crystals with gaps under 1 eV in r²SCAN, it missed 76 measured coefficients by 24 μV/K in the median, and nine in ten by under 100."}, "notes": ["BoltzTraP2 interpolated the bands from 95 k-points that symmetry leaves distinct, and misses further points near the edges by about 1 meV.", "Each mass is that of one parabolic band with as many electrons and the same conductivity or Seebeck coefficient. Those are of the electrons alone, and count the undoped crystal's own among them.", "The values without an axis are for grains of all orientations side by side.", "While one sign of carrier conducts, the coefficient depends on how the relaxation time changes with energy, and not on its length. The second set of values has scattering in proportion to the density of states, which in doped crystals missed measurements by more, nearly always falling short, and sometimes had the wrong sign.", "The highest power factor is sought among the dopings of 10¹⁷ to 10²¹ per cm³ that give the coefficient the carriers' own sign, and leave the Fermi level within 0.5 eV of the gap.", "Doping only moves the Fermi level in the static crystal's bands, which is crude at 10²¹ per cm³. Phonon drag and polarons are left out, and whether the crystal can be so doped or so heated isn't calculated.", "The remaining notes are on the crystal's structure and ground state.", "Without spin–orbit coupling, a narrow gap in r²SCAN+rVV10 of a compound of Sb, Te, Hg or Tl can be too wide as well as too narrow.", "With spin–orbit coupling a gap in r²SCAN+rVV10 is usually too narrow, so it needn't be nearer the real one than the gap without."], "caution": "Some of these results are doubtful; see the notes after them.", "values": {"net_doping_per_cm3": [1e+18, 1e+19, 1e+20, 1e+21], "seebeck_coefficient_microvolt_per_K": {"300 K": [-209, -71, -22, null], "600 K": [-301, -132, -44, null], "900 K": [-354, -180, -66, null]}, "seebeck_coefficient_with_scattering_by_density_of_states_microvolt_per_K": {"300 K": [-156, -34, -3, null], "600 K": [-239, -76, -7, null], "900 K": [-290, -114, -13, null]}, "seebeck_coefficient_by_axis_microvolt_per_K": {"a": {"300 K": [-209, -70, -22, null], "600 K": [-300, -131, -44, null], "900 K": [-352, -179, -66, null]}, "c": {"300 K": [-210, -72, -22, null], "600 K": [-302, -133, -45, null], "900 K": [-356, -181, -67, null]}}, "conductivity_over_relaxation_time_1e18_per_ohm_m_s": {"300 K": [0.25, 2.1, 13, null], "600 K": [0.22, 2.0, 13, null], "900 K": [0.2, 1.8, 12, null]}, "conductivity_over_relaxation_time_by_axis_1e18_per_ohm_m_s": {"a": {"300 K": [0.24, 2.0, 12, null], "600 K": [0.22, 1.9, 12, null], "900 K": [0.2, 1.8, 12, null]}, "c": {"300 K": [0.25, 2.2, 14, null], "600 K": [0.23, 2.0, 13, null], "900 K": [0.21, 1.9, 13, null]}}, "undoped_seebeck_coefficient_microvolt_per_K": {"600 K": -477, "900 K": -324}, "undoped_seebeck_coefficient_with_scattering_by_density_of_states_microvolt_per_K": {"600 K": -660, "900 K": -440}, "undoped_seebeck_coefficient_by_axis_microvolt_per_K": {"a": {"600 K": -445, "900 K": -301}, "c": {"600 K": -544, "900 K": -370}}, "undoped_conductivity_over_relaxation_time_1e18_per_ohm_m_s": {"600 K": 0.0014, "900 K": 0.035}, "undoped_conductivity_over_relaxation_time_by_axis_1e18_per_ohm_m_s": {"a": {"600 K": 0.0015, "900 K": 0.035}, "c": {"600 K": 0.0014, "900 K": 0.035}}, "undoped_carriers_of_each_sign_per_cm3": {"600 K": 5500000000000000.0, "900 K": 1.5e+17}, "fermi_level_above_the_conduction_band_bottom_eV": {"300 K": [0.01, 0.14, 0.5, null], "600 K": [-0.04, 0.12, 0.49, null], "900 K": [-0.12, 0.09, 0.47, null]}, "conductivity_mass_in_electron_masses": {"300 K": [0.11, 0.14, 0.22, null], "600 K": [0.13, 0.14, 0.22, null], "900 K": [0.14, 0.16, 0.23, null]}, "seebeck_mass_in_electron_masses": {"300 K": [0.1, 0.11, 0.16, null], "600 K": [0.11, 0.12, 0.16, null], "900 K": [0.12, 0.12, 0.16, null]}, "highest_power_factor_over_relaxation_time_1e10_W_per_m_K2_s": {"300 K": 1.2, "600 K": 3.4, "900 K": 6.2}, "doping_at_that_power_factor_per_cm3": {"300 K": 3e+18, "600 K": 1e+19, "900 K": 2e+19}, "seebeck_coefficient_at_that_power_factor_microvolt_per_K": {"300 K": -131, "600 K": -132, "900 K": -132}, "gap_of_these_bands_eV": 0.77}, "structure": {"cell": {"a": 6.262, "c": 12.422}, "sites": [["Cd", "8i", 0.2426, 0.2426, 0.3871], ["Te", "4d", 0, 0.5, 0.25], ["Se", "2a", 0, 0, 0], ["S", "2b", 0, 0, 0.5]], "relaxed_in": "r²SCAN+rVV10", "starting_structure": "a calculated one from the Alexandria database"}, "ground_state": {"method": "r²SCAN+rVV10", "program": "dft", "energy_above_hull_meV_per_atom": 26, "magnetic_order": "none"}, "notes_on_the_results": {"notes": ["The bands have a gap of 0.77 eV, against a gap of 0.98 eV without spin–orbit coupling.", "Within 0.3 eV of their bottom, the conduction bands have minima at Γ (one valley).", "The undoped values hang on the gap, and the coefficient above all on the assumption that electrons and holes have the same relaxation time. At 600 K they hold only for a perfect crystal, since a real one's defects can outnumber so few carriers. At 300 K the gap is too wide for the sums to give them.", "A null Seebeck coefficient at one doping is where the Fermi level would lie over 0.5 eV beyond the gap, which wasn't calculated."]}, "run_times": {"this_property": ["r²SCAN single point, 2 runs (8 atoms): 8 s (36 k-points) and 11 s (147 k-points) on 4 vCPUs (Intel Xeon).", "r²SCAN single point with band energies, 2 runs (8 atoms, 5×5×5 k-mesh): 9 s (bands at 3 k-points) and 32 s (bands at 61 k-points) on 4 vCPUs (Intel Xeon).", "r²SCAN+SOC single point with band energies, 4 runs (8 atoms, 75 k-points): from 18 s (bands at 20 k-points) to 40 s (bands at 59 k-points) on 16 vCPUs (AMD EPYC), summing to 99 s.", "BoltzTraP2, band interpolation and Boltzmann transport (8 atoms, 8 bands, 95 irreducible k-points): 6 s on 4 vCPUs (Intel Xeon).", "BoltzTraP2, band interpolation and search for valleys (8 atoms, 8 bands, 95 irreducible k-points): 6 s on 4 vCPUs (Intel Xeon).", "Together these used 31 vCPU-minutes."]}}